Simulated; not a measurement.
{"formula": "CrMn2Co3", "space_group": "Cmmm", "property": "magnetic ground state among collinear orders", "method": {"name": "r²SCAN", "program": "dft", "known_error": "On metals of V to Ni other than oxides and halides in our tests, it told rightly whether a magnet has a net moment or is an antiferromagnet in 82 of 96, made strong magnets' net moments 14% too large on average, and gave moments to 13 of 22 that have no magnetic order. Its competing phases and elements may have used any of our builds. Put on one zero, their energies agreed within 0.13 meV per atom in nine of ten, but about one magnetic run in fifty ended in another state."}, "notes": ["The moments are spins alone, and a site's is that within a sphere whose radius is about 0.4 of its atom's shortest bond.", "A label such as Mn1 counts that element's sites, in the structure's order.", "The polarisation is averaged over about 0.1 eV.", "Moments that are too large can reverse the polarisation's sign, as they do in iron.", "r²SCAN puts the magnetic metals Cr, Fe and Co too low in energy beside many of their compounds, so one that has been made can seem unstable, most of all where that element is among its competing phases.", "In our tests r²SCAN made most magnetic metals' net moments too large, a few by over half. A weak moment can be several times too large, and even a large one may not be real.", "r²SCAN's large moments on Mn made several metals' volumes over 5% too large in our tests."], "caution": "Some of these results are doubtful; see the notes after them.", "values": {"magnetic_order": "ferromagnetic", "kind_of_order_is_decided_in_this_method": true, "net_moment_μB_per_formula_unit": 11.1, "magnetisation_T": 1.87, "site_moments_μB": {"Cr": 0.99, "Mn1": 2.96, "Mn2": 3.29, "Mn3": 3.25, "Co1": 1.35, "Co2": 1.37}, "spin_polarisation_at_fermi_level_percent": 85, "list_of_orders": [{"order": "parallel spins", "energy_meV_per_magnetic_atom": 0}, {"order": "spins opposed in all of the Co2–Cr pairs at 2.41 Å, none at 2.44 Å, none of the Co1–Mn1 pairs at 2.44 Å and none of the Co1–Mn2 pairs at 2.49 Å (1.8 μB on Cr)", "energy_meV_per_magnetic_atom": 21}, {"order": "Cr opposed to Mn and Co (spins opposed in all of the Co2–Cr pairs at 2.41 Å, all at 2.44 Å, none of the Co1–Mn1 pairs at 2.44 Å and none of the Co1–Mn2 pairs at 2.49 Å) (1.5 μB on Cr)", "energy_meV_per_magnetic_atom": 35}]}, "structure": {"cell": {"a": 4.013, "b": 12.032, "c": 5.72}, "sites": [["Cr", "4i", 0, 0.3324, 0], ["Mn", "2a", 0, 0, 0], ["Mn", "2d", 0, 0, 0.5], ["Mn", "4j", 0, 0.3333, 0.5], ["Co", "4l", 0, 0.5, 0.2431], ["Co", "8n", 0, 0.1681, 0.2423]], "relaxed_in": "r²SCAN", "starting_structure": "a calculated one from the Alexandria database"}, "ground_state": {"method": "r²SCAN", "program": "dft", "energy_above_hull_meV_per_atom": 107}, "notes_on_the_results": {"notes": ["By their coarse meshes of k-points, the list's energies can be several meV off.", "This is the lowest state found from 55 collinear starts. The list's distances and energies, per Cr or Mn or Co atom, are from rougher runs with fewer k-points, on the structure relaxed from parallel spins. With the two compared states relaxed and with the full k-points, the best other state lies 11.8 meV per Cr or Mn or Co atom higher. The list leaves out further states, from +68 up."]}}